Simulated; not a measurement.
{"formula": "SrCaZnP2", "space_group": "Cmc2_1", "property": "point defect", "of": {"defect": "interstitial H"}, "method": {"name": "r²SCAN supercell at one k-point, searched from several starting structures in PBEsol, corrected for its size, and set against HSE06's band edges", "program": "VASP 6.6.1, with our DFT code for the band edges and the permittivity, and pydefect 0.10.1 for the correction", "known_error": "Hydrogen's levels were 0.07 eV from measured ones on average in eight semiconductors; formation energies were 0.5 eV off for Schottky and Frenkel pairs, nearly all in halides, and a like calculation of neutral oxygen vacancies was 0.8 eV off."}, "notes": ["Charges from +1 to −1 were calculated, in a supercell of 50 atoms whose images lie 11.0 Å apart. There, at one mean-value k-point, away from Γ, VASP relaxed twelve defect structures with PBEsol, and then, with r²SCAN, the best at each charge that the defect held. A relaxation stops, often at its first step in the second functional, once it is predicted to gain under 4 meV more in the first or 8 meV in the second, and that gain is counted. One that runs out of steps may have up to 50 meV left. The size correction (after Kumagai and Oba) uses a static permittivity of 15.1 to 17.3 by axis.", "H₂ is taken as no richer than at 1000 K and 1 bar, and all else is at 0 K.", "Only its likeliest places were calculated, so a lower one may have been missed. Only the nearest neighbours are listed, so longer bonds may be left out."], "structure": {"cell": {"a": 4.075, "b": 16.369, "c": 7.348}, "sites": [["Sr", "4a", 0, 0.0315, 0], ["Ca", "4a", 0, 0.2065, 0.33], ["Zn", "4a", 0, 0.3789, 0.1061], ["P", "4a", 0, 0.171, 0.7285], ["P", "4a", 0, 0.4235, 0.7988]], "relaxed_in": "r²SCAN", "starting_structure": "a calculated one, made by putting other elements into a structure from the Materials Project or the Crystallography Open Database and relaxing it with the learned potential PET-OMat"}, "values": {"host_band_gap_eV": 1.0, "stable_charges": [1, -1], "transition_levels": [{"charges": "+1/-1", "above_valence_band_eV": 0.74, "below_conduction_band_eV": 0.26}], "formation_energy_with_fermi_level_at_valence_band_top_eV": {"+1": 0.64, "-1": 2.13}, "formation_energy_with_fermi_level_in_mid_gap_eV": 1.14, "growth_for_these_energies": {"favours_the_defect": "most", "chemical_potentials_from_elements_at_0_K_eV": {"H": -0.71}, "in_equilibrium_with": ["H₂ gas at 1000 K and 1 bar"]}}, "ground_state": {"method": "r²SCAN", "program": "our DFT code", "energy_above_hull_meV_per_atom": 62, "magnetic_order": "none"}, "notes_on_the_results": {"notes": ["Aligned by the mean electrostatic potential, HSE06's valence-band top lies 0.29 eV below r²SCAN's, and its conduction-band bottom 0.11 eV above r²SCAN's, whose gap is 0.60 eV with the supercell's settings. Unless it is said below, a deep level stays put while those edges move, so its depth changes by that edge's shift.", "The level (+1/−1) takes more than one electron at once (negative U), and there the charge 0 lies 0.23 eV higher by a hydrogen-like estimate.", "At a charge of +1, it has 1 P at 1.46 Å. At a charge of −1, it has 1 Zn at 1.63 Å.", "The remaining notes are on the crystal's structure and ground state.", "The crystal lies 62 meV per atom above another structure of this formula, one from OQMD in space group Cmc2_1 too but with its atoms arranged differently.", "At its size, the gap in r²SCAN is typically 20 to 40% too narrow, by our tests, and can be under half the real one."]}, "run_times": {"this_property": ["Our DFT code, r²SCAN single point (10 atoms, 48 k-points): 10 s on 4 vCPUs (AMD EPYC).", "Our DFT code, HSE06 single point with band energies (10 atoms, 80 k-points, bands at 2 k-points): 1.7 min on 16 vCPUs (AMD EPYC).", "Our DFT code, r²SCAN single point with band energies (10 atoms, 80 k-points, bands at 4 k-points): 14 s on 4 vCPUs (AMD EPYC).", "Our DFT code, r²SCAN DFPT Γ-point phonons, permittivity and Born charges with their ground state (10 atoms, 120 k-points, 630-point k-mesh for the density and further k-points of its own for the field's response): 1.8 min on 16 vCPUs (AMD EPYC).", "pydefect, finite-size charge corrections, 12 runs: 2 to 3 s each on 4 vCPUs (AMD EPYC), summing to 32 s.", "Its runs, timed or not, include those on the perfect crystal, and any on an element, but not those behind its hull of competing phases."]}}